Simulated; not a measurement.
{"material": "FeCo₂Al on 4H-SiC(0001)", "family": "contacts to silicon carbide", "design": {"semiconductor": "4H-SiC", "face": "(0001)", "contact": "FeCo2Al"}, "method": "Our DFT code. The contact is strained by up to 7% to fit the semiconductor's face, in up to eight orientations. For each, the learned potential PET-MAD searches where the two crystals end and how their outer atoms lie. Cells are ranked by its interface energy plus its energy for straining 1 nm of the contact. The lowest four, of those within 0.4 J/m² of the lowest, are relaxed in r²SCAN with PAW at 480 eV. Each alternates semiconductor and contact, with no vacuum and two interfaces, which are searched separately. Unless the face is polar, its barrier is the mean of the two. The electrostatic potential in the semiconductor's middle places the bulk's HSE06 band edges against r²SCAN's Fermi level, and the result is the mean over the cells. A cell's k-mesh is shifted to leave out the zone's centre and its other high-symmetry points, so that r²SCAN's narrow gap holds the Fermi level back less. VASP supplied the edges' small steps from the k-mesh to the true extrema, and the valence edge's rise by spin–orbit coupling.", "check_against_measurements": {"summary": "This method failed its comparison with measurements on such contacts. Against 8 published barriers of cleanly laid or reacted contacts on bare 6H-SiC, it was 0.39 eV off (root mean square), and 0.18 eV too high on average. Seven more, on oxygen-covered 3C-SiC, were 0.71 eV too low. Over all 15, the difference between two contacts was 0.51 eV off, which is worse than the 0.41 eV of predicting none, and had the right sign in only 12 of 23 pairs that differ by 0.2 eV or more. Most compounds, and interface energies, are unchecked. The calculated gaps are 0.11 to 0.14 eV under the measured ones in Hara's thesis (Kyoto University). So these values are this method's, and aren't known to be a real contact's.", "properties": {}}, "no_result": "1 of its 1 cells gave no result, as their electrons didn't reach self-consistency, their distances or energies were impossible, or their runs were lost.", "run_times": ["structure search with the learned potential PET-MAD (202 atoms): 796 s on 16 vCPUs (AMD EPYC).", "r²SCAN relaxation in our DFT code (202 atoms): 5,908 s on 16 vCPUs (AMD EPYC).", "a step, with no result: 44,135 s on 16 vCPUs (Intel Xeon)."]}